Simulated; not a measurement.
{"formula": "BeCdGe2P4", "space_group": "I-4", "property": "electric field gradients and quadrupole couplings", "method": {"name": "r²SCAN", "program": "dft", "known_error": "In our tests on 74 crystals, 83 quadrupole couplings of various elements lay typically 10% from the measured ones, and within 25% four times in five, though small ones can be far off."}, "notes": ["The gradients are for atoms at rest. Vzz is the tensor's principal value of largest size. A coupling is the size of eQVzz/h, for the isotope's tabulated quadrupole moment Q (Stone, IAEA, INDC(NDS)-0833, 2021). A site's number counts its element's sites in the structure's order.", "The remaining notes are on the crystal's structure and ground state.", "The gap in r²SCAN is typically 20 to 30% too narrow, by our tests."], "caution": "Some of these results are doubtful; see the notes after them.", "values": {"sites": {"Be": {"Vzz_1e21_V_per_m2": 0.099, "asymmetry": 0.0, "Vzz_axis": "along c", "isotope": "9Be", "quadrupole_coupling_size_MHz": 0.126, "highest_NQR_line_MHz": 0.063}, "Cd": {"Vzz_1e21_V_per_m2": -0.25, "asymmetry": 0.0}, "Ge1": {"Vzz_1e21_V_per_m2": 2.33, "asymmetry": 0.0, "isotope": "73Ge", "quadrupole_coupling_size_MHz": 11.0, "highest_NQR_line_MHz": 1.84}, "Ge2": {"Vzz_1e21_V_per_m2": -1.62, "asymmetry": 0.0, "isotope": "73Ge", "quadrupole_coupling_size_MHz": 7.68, "highest_NQR_line_MHz": 1.28}, "P": {"Vzz_1e21_V_per_m2": -7.76, "asymmetry": 0.85}}}, "structure": {"cell": {"a": 5.444, "c": 10.735}, "sites": [["Be", "2a", 0, 0, 0], ["Cd", "2c", 0, 0.5, 0.25], ["Ge", "2b", 0, 0, 0.5], ["Ge", "2d", 0, 0.5, 0.75], ["P", "8g", 0.2247, 0.2538, 0.8854]], "relaxed_in": "r²SCAN", "starting_structure": "a calculated one from the Open Quantum Materials Database"}, "ground_state": {"method": "r²SCAN", "program": "dft", "energy_above_hull_meV_per_atom": 44, "magnetic_order": "none"}, "notes_on_the_results": {"notes": ["Where the asymmetry is near 1, Vzz's sign and axis say little."]}, "run_times": {"this_property": ["r²SCAN single point with electric field gradients (8 atoms, 245 k-points): 7 s on 4 vCPUs (AMD EPYC)."]}}